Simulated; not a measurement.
{"property": "capture of carriers at a defect's level", "host": "silicon", "formula": "Si", "space_group": "Fd-3m", "defect": "In on a site of Si next to a vacancy of Si", "symbol": "In_Si–v_Si", "level": "(-1/-2)", "series": ["Capture at the levels of In_Si–v_Si in silicon", "Capture at the (-1/-2) level of In_Si in silicon, alone and with a neighbouring defect", "Capture at the (-1/-2) level of v_Si in silicon, alone and with a neighbouring defect"], "method": "Every value is calculated by DFT, and not measured, in our plane-wave PAW DFT code. Each is under its method's name: the screened hybrid HSE06; DD-r²SCAN, which is r²SCAN with a share of 1/ε∞ = 0.089 of unscreened exact exchange; the middle-range hybrid HISS; or plain r²SCAN, whose gap is too narrow. The cell has 216 sites, on r²SCAN's lattice, with a shifted 2×2×2 k-mesh and smooth cutoffs centred on 300 eV (HSE06 and HISS) and 360 eV (DD-r²SCAN and r²SCAN). Each charge's start came from a search of many sites, shapes and spins in r²SCAN and HSE06, on an earlier build. HSE06 relaxed those starts. To find two states that a downhill path joins, one charge's structure is then given the other charge and relaxed. Each method relaxed both states at those spins, and followed each along the line through the minima, with closed shells kept unpolarised. Lower electronic states were searched for at both minima's structures, and not at the other points. The points take a looser SCF tolerance than the default, which moved a test's energy by under 0.2 meV. Where the carrier leaves its orbital on the defect, the difference of the two curves is extended as a straight line. Levels have Kumagai and Oba's correction (Phys. Rev. B 89, 195205), and count from that method's own band edges. Cross-sections follow Alkauskas, Yan and Van de Walle (Phys. Rev. B 90, 075202), on each method's anharmonic curves. All take HSE06's electron–phonon coupling with the bands within 26 meV of the edge, uncorrected for the cell's charge, and a point charge's Sommerfeld factor at HSE06's harmonic mean mass. That analysis is by our own code. There is no spin–orbit coupling, dispersion term, vibrational entropy or narrowing of the gap by vibrations.", "lab_check": {"result": "This kind missed most of the marks that were set before it was compared with measurements. Only its levels passed. The figures are HSE06's, mostly for Si, Ge and GaN, and no gate oxide or silicon nitride was checked.", "levels": "Passed in HSE06 and DD-r²SCAN, and missed in the other two. 55 of 57 were found, and missed by 0.13 eV on average (10% of the gap), and by up to 0.67. DD-r²SCAN's missed by 0.13, HISS's by 0.18 and r²SCAN's by 0.28. Differences within a host missed by 0.14 eV, which is 90% of their mean size, though those over 0.2 eV had the right sign in 93% of pairs. The only three in oxides (Ga₂O₃ and ZnO) were all about 0.4 eV too shallow (34 to 71% of their depth). HSE06's gaps of GaN and AlN are 8% too narrow, and the other hybrids' 5 to 16% too wide. Oxides' gaps may be further off.", "relaxation_energies": "Missed. 20 were too large by 0.17 eV on average (53% of the measured mean), as an offset and not a factor, and the other hybrids' were larger still. In GaN about 0.07 eV of that comes from how the measured ones are defined. Changes within a host were good to 28%, and those over 0.1 eV had the right sign in 96% of pairs. Ten phonon energies were 37% too low, largely as they leave out the ions beyond the cell.", "light": "Missed. All 16 energies were too low, by 0.45 eV on average (17%; DD-r²SCAN's missed by 12% and HISS's by 11%) and by up to 1.3 in ZnO, though changes over 0.2 eV within a host all had the right sign. Ten widths in GaN were within 11% on average, but their order was unreliable.", "cross_sections": "Missed badly. 30 of 44 got a value. The 16 that release under three times their relaxation energy were off by a median factor of 10, and by up to 10⁵. The other 14 were off by a median factor of about 6,000, and by up to 10¹⁰ or more, nearly all too low, as were all 7 at attractive centres.", "barriers": "Missed. The cross-sections' own had a value for only 11, which missed by 0.02 eV on average, or as much as their size. Of the 16 classical barriers on the curves, 8 were under 0.1 eV, and the rest were 0.12 to 2.3 eV. So a high barrier or a small cross-section here doesn't show that the real capture is slow."}, "known_error": "A random sample, of 69 levels of 25 defects, was repeated in HSE06 in a cell about twice as large, at one k-point. In gaps over 2 eV the levels moved by 0.3% of the gap on average, the relaxation energies by 1.5% of their mean and the barriers by 5% of theirs. In narrower gaps those were 1.3%, 7% and 27%, the last mostly in a few cases. Cross-sections typically moved under twofold, but at worst by over 10⁵ (in Ge). By the later, fuller set of those repeats, about one in nine distances between the minima, and one in seven Huang–Rhys factors, moved by 10% or more. Searching 26 crossings in all coordinates changed their barriers by about 20% of their mean, and lowered 5 by over 0.1 eV. In a small cell, VASP's HSE06 repeated 172 sums of the two relaxation energies to 0.3% of their mean in the wider gaps, and to 0.5% in the narrower. In one more it ended in another electronic state, and was 55% higher. A barrier that rests on an extended curve is rough. Searching 61 defects again, with three times the random moves, found a lower state at 7 of their 183 stable charges (4%).", "definitions": "Q is the mass-weighted distance along the straight line from the higher charge's minimum (x = 0) to the lower's (x = 1). A charge's relaxation energy is its energy at the other's structure above its own minimum. Its phonon energy is from the cell's curvature along Q about that minimum, and its Huang–Rhys factor counts the phonons in its relaxation. A barrier on the curves is the least classical energy at which the two states meet, with the carrier at its band's edge. Tunnelling or a crossing off the line can make a real activation energy far lower, and a repulsive centre's field adds to it. Marcus's is (released − λ)²/4λ, for the mean relaxation energy λ, where the two are within twofold. A capture is inverted if it releases more than the final charge's relaxation energy. Light's energies are vertical ones, between the level and that band's edge. They're given where they lie in the gap and both charges keep the carrier on the defect, and don't show that it glows. A width is at half height, for a Gaussian. It takes one vibration along the line for all those in the cell, and so is narrower than they would give wherever soft and stiff ones both take part. A cross-section is for direct capture by many phonons alone, into one final structure, and is the coefficient over √(3kT/m), with the density-of-states mass. It leaves out capture through excited or hydrogen-like states, other vibrations, Auger capture and light, so a real one can be far larger. The carrier is taken to be in its band, though many oxides trap holes by themselves. A host's atom between the sites, with an empty site beside it, has sometimes just swung aside by about 1 Å, with its bonds whole. A small v is a vacancy.", "notes_with_values_in_HSE06_unless_they_name_another_method": ["Some of these results are doubtful; see the notes after them."], "band_gap_eV": {"HSE06": 1.14, "DD-r²SCAN": 1.15, "HISS": 1.42, "r²SCAN": 0.77}, "level_above_valence_band_eV": {"HSE06": 1.12, "DD-r²SCAN": 1.12, "HISS": 1.36, "r²SCAN": 0.89}, "distance_between_the_minima_u½Å": {"HSE06": 0.77, "DD-r²SCAN": 0.76, "HISS": 2.19, "r²SCAN": 0.5}, "longest_move_of_an_atom_Å": {"HSE06": 0.04, "DD-r²SCAN": 0.03, "HISS": 0.18, "r²SCAN": 0.03}, "states": [{"charge": -1, "net_spin_μB": 2, "structure_in_HSE06": "One In lies between the sites, with 6 Si at 2.84 Å. A 4-fold site of Si is empty, 1.18 Å from the In. A 4-fold site of Si is empty, 1.18 Å from the In. The two empty sites are 2.36 Å apart.", "relaxation_energy_eV": {"HSE06": 0.04, "DD-r²SCAN": 0.04, "HISS": 0.05, "r²SCAN": 0.02}, "phonon_energy_meV": {"HSE06": 25, "DD-r²SCAN": 25, "HISS": 9, "r²SCAN": 29}, "Huang_Rhys_factor": {"HSE06": 1.7, "DD-r²SCAN": 1.7, "HISS": 5.3, "r²SCAN": 0.85}}, {"charge": -2, "net_spin_μB": 1, "structure_in_HSE06": "One In lies between the sites, with 6 Si at 2.80 to 2.83 Å. A 4-fold site of Si is empty, 1.18 Å from the In. A 4-fold site of Si is empty, 1.18 Å from the In. The two empty sites are 2.36 Å apart.", "relaxation_energy_eV": {"HSE06": 0.04, "DD-r²SCAN": 0.04, "HISS": 0.08, "r²SCAN": 0.02}, "phonon_energy_meV": {"HSE06": 24, "DD-r²SCAN": 24, "HISS": 12, "r²SCAN": 28}, "Huang_Rhys_factor": {"HSE06": 1.7, "DD-r²SCAN": 1.6, "HISS": 6.5, "r²SCAN": 0.82}}], "electron_capture": {"reaction": "In_Si–v_Si(-1) + e⁻ → In_Si–v_Si(-2)", "centre": "repulsive", "energy_released_eV": {"HSE06": 0.01, "DD-r²SCAN": 0.03, "HISS": 0.06, "r²SCAN": -0.12}, "barrier_on_the_curves_eV": {"HSE06": 0.0, "DD-r²SCAN": 0.0, "HISS": 0.0, "r²SCAN": 0.21}, "Marcus's_barrier_eV": {"HSE06": 0.0, "DD-r²SCAN": 0.0, "HISS": 0.0, "r²SCAN": 0.22}, "absorbed_light_that_frees_the_carrier_eV": {"HSE06": 0.06, "DD-r²SCAN": 0.07, "HISS": 0.11}, "direct_multiphonon_cross_section_at_300_K_cm²": {"HSE06": 1.5e-17, "DD-r²SCAN": 2.1e-17, "HISS": 1.1e-16, "r²SCAN": 4.8e-20}, "its_range_among_the_hybrids_in_decades": 0.9, "in_HSE06": {"coupling_eV_per_u½Å": 0.0096, "coupling_taken_at": "In_Si–v_Si(-2)", "Sommerfeld_factor_at_300_K": 0.034, "coefficient_at_300_K_cm³_per_s": 3.1e-10, "cross_section_cm²": {"150 K": 7.4e-18, "450 K": 1.8e-17}, "its_activation_energy_near_300_K_eV": 0.02}}, "hole_capture": {"reaction": "In_Si–v_Si(-2) + h⁺ → In_Si–v_Si(-1)", "centre": "attractive", "energy_released_eV": {"HSE06": 1.12, "DD-r²SCAN": 1.12, "HISS": 1.36, "r²SCAN": 0.89}, "barrier_rests_on_an_extended_curve_in": "HISS and r²SCAN", "barrier_on_the_curves_eV": {"HSE06": "over 2.5", "DD-r²SCAN": "over 2.5", "HISS": "over 2.5", "r²SCAN": "over 2.5"}, "Marcus's_barrier_eV": {"HSE06": "over 2.5", "DD-r²SCAN": "over 2.5", "HISS": "over 2.5", "r²SCAN": "over 2.5"}, "emitted_light_eV": {"HSE06": 1.08, "DD-r²SCAN": 1.08, "HISS": 1.31}, "its_width_at_0_K_eV": {"HSE06": 0.08, "DD-r²SCAN": 0.08, "HISS": 0.05}, "doubts_on_the_cross_section": "In HSE06 the capture releases over three times its relaxation energy, where one vibration gives far too little, and other routes usually take over. An attractive centre often captures much faster through its hydrogen-like states.", "direct_multiphonon_cross_section_at_300_K_cm²": {"HSE06": "under 1e-24", "DD-r²SCAN": "under 1e-24", "HISS": "under 1e-24", "r²SCAN": "under 1e-24"}, "in_HSE06": {"coupling_eV_per_u½Å": 0.0094, "coupling_taken_at": "In_Si–v_Si(-1)", "Sommerfeld_factor_at_300_K": 14.0}}, "agreement_between_methods": {"the_level_lies": {"in the gap's upper half": "HSE06, DD-r²SCAN and HISS", "outside the gap": "r²SCAN"}, "the_lower_barrier_on_the_curves_is": {"the electron's": "HSE06, DD-r²SCAN, HISS and r²SCAN"}, "the_electron's_capture_is": {"not inverted": "HSE06, DD-r²SCAN, HISS and r²SCAN"}, "the_hole's_capture_is": {"inverted": "HSE06, DD-r²SCAN, HISS and r²SCAN"}, "range_of_λ_among_the_hybrids_as_percent_of_its_mean": 50}, "atoms_in_HSE06": {"orbital_that_takes_the_carrier": "By Löwdin's projections at x = 0.5 and one k-point, which can make like atoms differ, it has 17% on Si6 (mostly p), 17% on Si1 (mostly p), 12% on Si4 (mostly p) and 12% on Si3 (mostly p), and 12% on the half of the atoms that is furthest from the defect.", "bonds_and_near_distances_that_change_most_Å_from_-1_to_-2": ["Si4–Si2 3.781 → 3.731", "Si5–Si3 3.782 → 3.733", "Si6–In1 2.839 → 2.803", "Si1–In1 2.838 → 2.804", "Si4–Si6 3.782 → 3.760", "Si2–In1 2.840 → 2.825", "Si5–In1 2.837 → 2.822", "Si3–In1 2.838 → 2.823", "Si4–In1 2.839 → 2.826"], "shortest_distances_between_a_vacancy's_neighbours_Å": ["Si–In 2.84 → 2.80 (3.85 in the perfect crystal)", "Si–In 2.84 → 2.83 (3.85 in the perfect crystal)", "Si–In 2.84 → 2.82 (3.85 in the perfect crystal)", "Si–Si 3.78 → 3.73 (3.85 in the perfect crystal)", "Si–Si 3.78 → 3.73 (3.85 in the perfect crystal)", "Si–Si 3.78 → 3.76 (3.85 in the perfect crystal)"], "columns": "atom | place at x = 0, in Å from the defect's middle | move to x = 1, in Å | moments at x = 0 and 1, in μB", "nearest_atoms": ["In1 | 0.00 0.00 0.00 | 0.00 0.00 0.00 | 0.06 0.04", "Si1 | 0.74 1.94 1.94 | -0.01 -0.02 -0.02 | 0.17 0.00", "Si2 | 1.94 0.73 -1.94 | 0.01 -0.01 0.03 | 0.17 0.13", "Si3 | -1.94 1.94 -0.74 | -0.01 -0.03 0.01 | 0.17 0.13", "Si4 | 1.94 -1.94 0.73 | 0.01 0.03 -0.01 | 0.17 0.13", "Si5 | -1.94 -0.73 1.94 | -0.01 0.01 -0.03 | 0.17 0.13", "Si6 | -0.73 -1.94 -1.94 | 0.01 0.02 0.03 | 0.17 0.00"]}, "curves_in_HSE06": {"columns": "x | Q in u½Å | the cell's energy in eV above its own minimum, of In_Si–v_Si(-1) | of In_Si–v_Si(-2). Brackets mark a point that the curve leaves out, as one charge's electrons are changing their state there or before it, and a dash one that wasn't obtained.", "points": ["-7.95 | -6.08 | 2.589 | –", "-5.79 | -4.43 | 1.395 | –", "-3.77 | -2.88 | 0.597 | –", "-1.81 | -1.39 | 0.139 | (0.217)", "0.00 | 0.00 | 0.000 | 0.040", "0.25 | 0.19 | 0.003 | 0.023", "0.50 | 0.38 | 0.011 | 0.010", "0.75 | 0.57 | 0.024 | 0.003", "1.00 | 0.77 | 0.043 | 0.000", "2.85 | 2.18 | 0.349 | 0.144", "4.76 | 3.64 | 0.978 | 0.606", "6.67 | 5.11 | 1.940 | 1.405", "8.67 | 6.63 | 3.292 | 2.605"]}, "host_crystal": {"primitive_cell_Å": ["0.0000 2.7221 -2.7221", "-2.7221 -2.7221 0.0000", "0.0000 2.7221 2.7221"], "supercell_matrix": [[-3, -6, -3], [-3, 0, 3], [-3, 0, -3]], "nearest_image_Å": 16.3, "means_over_directions_in_HSE06": {"optical_permittivity": 11.22, "static_permittivity": 11.2}, "masses_of_one_band_and_valley_in_HSE06": {"electron": {"density_of_states": 0.32, "harmonic_mean": 0.26}, "hole": {"density_of_states": 0.57, "harmonic_mean": 0.22}}}, "notes_on_the_results": {"notes_with_values_in_HSE06_unless_they_name_another_method": ["In In_Si–v_Si(-1), In has left its site.", "In_Si–v_Si(-1) has parallel spins that are shared among several atoms, which a hybrid's single determinant may favour too much.", "In In_Si–v_Si(-2), In has left its site.", "In r²SCAN the level lies outside the gap, so one of the two charges would give up its carrier to a band."]}, "run_times": ["HSE06 relaxation and search for lower electronic states in our DFT code, 3 runs (215 atoms): 35 to 45 s each on one H200.", "HSE06 in our DFT code: both charges' relaxations, the points of both curves, and the searches for lower electronic states (215 atoms): 281 s on one H200.", "HSE06 relaxation of the perfect supercell, and band edges in the primitive cell, in our DFT code (216 atoms): 23 s on one H200.", "HSE06 electron–phonon couplings with the band edges in our DFT code (215 atoms): 287 s on one H200.", "DD-r²SCAN in our DFT code: both charges' relaxations, the points of both curves, and the searches for lower electronic states (215 atoms): 498 s on one H200.", "DD-r²SCAN relaxation of the perfect supercell, and band edges in the primitive cell, in our DFT code (216 atoms): 19 s on one H200.", "HISS in our DFT code: both charges' relaxations, the points of both curves, and the searches for lower electronic states (215 atoms): 324 s on one H200.", "HISS relaxation of the perfect supercell, and band edges in the primitive cell, in our DFT code (216 atoms): 29 s on one H100.", "r²SCAN in our DFT code: both charges' relaxations, the points of both curves, and the searches for lower electronic states (215 atoms): 2,881 s on 32 vCPUs (AMD EPYC).", "r²SCAN relaxation of the perfect supercell, and band edges in the primitive cell, in our DFT code (216 atoms): 34 s on 32 vCPUs (AMD EPYC)."]}